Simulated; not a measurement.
{"formula": "LiPtF6", "space_group": "R-3", "property": "relaxed structure and formation energy", "method": {"name": "r²SCAN", "program": "our DFT code", "known_error": "On oxides and halides in our tests, it missed measured formation enthalpies by 0.07 eV per atom and volumes by 1% on average. Its competing phases and elements may have used any of our builds. Put on one zero, their energies agreed within 0.13 meV per atom in nine of ten, but about one magnetic run in fifty ended in another state."}, "notes": ["A learned potential took the relaxation's first steps, and DFT finished it. No distortion of lower symmetry was looked for, except any that an order of spins or orbitals brings, so the crystal may be unstable against one.", "The values with spin–orbit coupling rest on a further run, with no atom moved and the spins started along c. All the others leave it out. In our tests on six compounds, our DFT code and VASP differed by 0.01 eV per atom on average in the coupling's effect on the formation energy.", "The hull is built from a list of measured and predicted phases of these elements, in the same method. Most of those were relaxed by a learned potential and then loosely by DFT, which in a few left the potential's cell as it was.", "In our tests the cohesive energies of 22 transition metals missed by 0.4 eV per atom on average, and a compound carries its elements' errors in proportion.", "The states at the Fermi level are averaged over about 0.1 eV.", "The formation energy is relative to bcc Li, fcc Pt and F₂ molecules.", "Our list of phases has no other structure of this formula, so none was compared.", "Its two gaps alone don't show whether spin–orbit coupling has inverted the bands.", "Without a U, r²SCAN can turn an insulating oxide or halide with moments into a metal.", "The magnetic orders were compared without spin–orbit coupling, which is strong on Pt, and can change which is lowest.", "r²SCAN can give a metal moments that are too large, or that the real one lacks, and can choose the wrong order."], "caution": "Some of these results are doubtful; see the notes after them.", "structure": {"cell": {"a": 4.962, "c": 13.533}, "sites": [["Li", "3a", 0, 0, 0], ["Pt", "3b", 0, 0, 0.5], ["F", "18f", 0.0128, 0.3665, 0.2483]], "relaxed_in": "r²SCAN", "before_relaxation": {"source": "a calculated one from the Materials Project", "space_group": "R-3", "cell": {"a": 4.92, "c": 13.498}, "sites": [["Li", "3a", 0, 0, 0], ["Pt", "3b", 0, 0, 0.5], ["F", "18f", 0.0096, 0.3612, 0.2489]]}}, "values": {"formation_energy_eV_per_atom": -1.883, "energy_above_hull_meV_per_atom": 0, "cohesive_energy_eV_per_atom": 3.45, "band_gap_eV": 0.0, "states_at_fermi_level_per_eV_per_atom": 0.54, "unenhanced_sommerfeld_coefficient_mJ_per_K2_per_mol_of_atoms": 1.27, "density_g_per_cm3": 5.46, "volume_Å3_per_atom": 12.02, "magnetic_order": "ferromagnetic", "kind_of_order_is_decided_in_this_method": true, "net_moment_μB_per_formula_unit": 1.0, "formation_energy_with_spin_orbit_eV_per_atom": -1.924, "band_gap_with_spin_orbit_eV": 0.06, "dimensions_of_bonding": 3, "is_polar": false, "nearest_neighbours_Å": {"Pt–F": 1.9, "Li–F": 2.0}, "neighbours": {"Li": "6 F at 2.00 Å [LiF₆ octahedron]", "Pt": "6 F at 1.90 Å [PtF₆ octahedron]", "F": "1 Pt at 1.90 Å and 1 Li at 2.00 Å"}, "shortest_distances_of_other_pairs_Å": {"Li–Pt": 3.65}, "lowest_mixture_of_other_formulas": [{"formula": "Li2PtF6", "space_group": "P4_2/mnm", "share_of_atoms": 0.562, "formation_energy_eV_per_atom": -2.35, "structure_is_from": "the Materials Project"}, {"formula": "PtF6", "space_group": "Pnma", "share_of_atoms": 0.438, "formation_energy_eV_per_atom": -1.229, "structure_is_from": "the Materials Project"}], "energy_above_that_mixture_meV_per_atom": -24}, "notes_on_the_results": {"notes": ["Through its 6 F, Li shares corners with 6 Pt. Through its 6 F, Pt shares corners with 6 Li.", "The relaxed crystal is itself among the listed phases, one from the Materials Project, and the Materials Project or the COD lists a sample in its space group.", "The Pt ions lie on a symmetry axis and, by a rough count from the net moment, may have their d level partly filled. Uniform strains that split it led to no clearly lower state, but no run started from a Jahn–Teller distortion that alternates from ion to ion. So r²SCAN could have missed a gap that needs such a distortion, or an order of the orbitals or charges.", "Spin–orbit coupling takes its largest spin moment from 0.37 to 0.21 μB."]}, "run_times": {"relaxation_and_ground_state": ["Our DFT code, r²SCAN single point, 7 runs (8 atoms): from 6 s (100 k-points, spin-polarised) to 18 s (8×8×8 k-mesh, spin-polarised, light settings) on 4 vCPUs, summing to 71 s.", "Our DFT code, r²SCAN single point, 8 runs (spin-polarised): from 4 s (16 atoms, 196 k-points, light settings) to 26 s (16 atoms, 500 k-points) on 16 vCPUs (AMD EPYC), summing to 94 s.", "Our DFT code, r²SCAN relaxation (8 atoms, 432 k-points, spin-polarised, 6 steps): 8 s on 16 vCPUs (AMD EPYC).", "Our DFT code, r²SCAN single point with band energies, 2 runs (8 atoms, 10×10×10 k-mesh, spin-polarised): 12 s (bands at 75 k-points) and 15 s (bands at 391 k-points) on 16 vCPUs (AMD EPYC).", "Our DFT code, r²SCAN single point with density of states (8 atoms, 6×6×6 k-mesh, 12×12×12 k-mesh for the density of states, spin-polarised): 7 s on 16 vCPUs (AMD EPYC).", "Our DFT code, r²SCAN+SOC single point with density of states (8 atoms, 6×6×6 k-mesh, 12×12×12 k-mesh for the density of states): 40 s on 16 vCPUs (AMD EPYC).", "Our DFT code, r²SCAN+SOC single point with band energies, 2 runs (8 atoms, 6×6×6 k-mesh): 17 s (bands at 16 k-points) and 33 s (with a search for the band edges over many further k-points) on 16 vCPUs (AMD EPYC).", "Together these used 65 vCPU-minutes."]}}